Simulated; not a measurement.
{"formula": "AgBSe2", "space_group": "I-42d", "property": "second-order optical susceptibility", "method": {"name": "r²SCAN perturbation theory to third order, for the electrons at low frequency with the ions held", "program": "The DFT code, with our own scripts for the figures over directions", "known_error": "In our tests on 17 crystals with gaps over 1.5 eV in r²SCAN, a main entry was typically 15% from the one measured with infrared light and at worst 3 times it, in NaNO₂, and small entries were far rougher."}, "notes": ["The response has local fields but no excitons, and keeps r²SCAN's own gap, which is about 2.1 eV on its k-mesh, though a mesh can miss the band edges.", "d is half of χ⁽²⁾, in Voigt's notation with x, y and z along a, b and c. Symmetry, and Kleinman's at low frequency, gives the entries that aren't listed, and all change sign in the inverted crystal.", "A powder's d is Kurtz and Perry's root mean square over orientations, which ignores phase matching. The largest d is a size, without its sign.", "The remaining notes are on the crystal's structure and ground state.", "r²SCAN puts Cu's and Ag's filled d levels too high, so such a compound's gap is typically 0.6 to 1.1 eV too narrow, and can close."], "structure": {"cell": {"a": 5.79, "c": 9.119}, "sites": [["Ag", "4a", 0, 0, 0], ["B", "4b", 0, 0, 0.5], ["Se", "8d", 0.3302, 0.25, 0.125]], "relaxed_in": "r²SCAN", "starting_structure": "a calculated one from the Alexandria database"}, "values": {"powder_d_pm_per_V": 21.4, "largest_d_with_pump_and_harmonic_polarised_alike_pm_per_V": 29.2, "light_polarised_for_that_d": "at θ = 55° from z and φ = 45° from x", "d_pm_per_V": {"d14": 25.3}, "refractive_indices_for_light_polarised": {"across c": 2.887, "along c": 2.752}, "miller_ratio_pm_per_V": 0.06}, "ground_state": {"method": "r²SCAN", "program": "dft", "energy_above_hull_meV_per_atom": 54, "magnetic_order": "none"}, "notes_on_the_results": {"notes": ["Miller's ratio is the powder's d over the cube of the mean linear susceptibility. The run bounds its own numerical error at 0.07 pm/V in an entry of d."]}, "run_times": {"this_property": ["r²SCAN DFPT Raman tensors and χ⁽²⁾ with their ground state (8 atoms, 4×4×4 k-mesh, 6×6×6 k-mesh for the density and further k-points of its own for the field's response): 83 s on 16 vCPUs (AMD EPYC)."]}}